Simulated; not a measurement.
{"formula": "K2Eu(CO3)2", "space_group": "R-3m", "property": "relaxed structure and formation energy", "method": {"name": "r²SCAN", "program": "dft", "known_error": "On oxides and halides in our tests, it missed measured formation enthalpies by 0.07 eV per atom and volumes by 1% on average. Its competing phases and elements may have used any of our builds. Put on one zero, their energies agreed within 0.13 meV per atom in nine of ten, but about one magnetic run in fifty ended in another state."}, "notes": ["A learned potential took the relaxation's first steps, and DFT finished it. No distortion of lower symmetry was looked for, except any that an order of spins or orbitals brings, so the crystal may be unstable against one.", "The hull is built from a list of measured and predicted phases of these elements, in the same method. Most of those were relaxed by a learned potential and then loosely by DFT, which in a few left the potential's cell as it was.", "Our list of phases has no other structure of this formula, so none was compared.", "r²SCAN can make the volume of a compound of divalent Eu 5% too small.", "r²SCAN can choose the wrong magnetic order, or give one to a crystal that really has none."], "caution": "Some of these results are doubtful; see the notes after them.", "values": {"formation_energy_eV_per_atom": -2.121, "energy_above_hull_meV_per_atom": 10, "cohesive_energy_eV_per_atom": 5.41, "band_gap_eV": 0.35, "gap_is_direct": true, "least_direct_gap_eV": 0.35, "density_g_per_cm3": 3.57, "volume_Å3_per_atom": 14.82, "magnetic_order": "ferromagnetic", "kind_of_order_is_decided_in_this_method": false, "net_moment_μB_per_formula_unit": 7.0, "dimensions_of_bonding": 3, "is_polar": false, "nearest_neighbours_Å": {"C–O": 1.29, "Eu–O": 2.46, "K–O": 2.87}, "neighbours": {"K": "9 O (6 at 2.87 and 3 at 2.93 Å)", "Eu": "6 O at 2.46 Å [EuO₆ octahedron, angles 82 to 98°]", "C": "3 O at 1.29 Å", "O": "1 C at 1.29 Å, 1 Eu at 2.46 Å and 3 K (2 at 2.87 and 1 at 2.93 Å)"}, "shortest_distances_of_other_pairs_Å": {"K–C": 3.26, "K–K": 3.45, "K–Eu": 3.87}, "lowest_mixture_of_other_formulas": [{"formula": "K2CO3", "space_group": "P2_1/c", "share_of_atoms": 0.545, "formation_energy_eV_per_atom": -1.914, "structure_is_from": "the Materials Project"}, {"formula": "EuCO3", "space_group": "Pnma", "share_of_atoms": 0.455, "formation_energy_eV_per_atom": -2.392, "structure_is_from": "the Materials Project"}], "energy_above_that_mixture_meV_per_atom": 10}, "structure": {"cell": {"a": 5.457, "c": 18.963}, "sites": [["K", "6c", 0, 0, 0.204], ["Eu", "3a", 0, 0, 0], ["C", "6c", 0, 0, 0.4178], ["O", "18h", 0.1364, 0.8636, 0.582]], "relaxed_in": "r²SCAN", "before_relaxation": {"source": "a calculated one, made by putting other elements into a structure from the Materials Project or the Crystallography Open Database and relaxing it with the learned potential PET-OMat", "space_group": "R-3m", "cell": {"a": 5.511, "c": 19.422}, "sites": [["K", "6c", 0, 0, 0.2053], ["Eu", "3a", 0, 0, 0], ["C", "6c", 0, 0, 0.4157], ["O", "18h", 0.1365, 0.8635, 0.584]]}}, "notes_on_the_results": {"notes": ["The lowest orders that were compared lie within 1 meV per magnetic atom of each other, so in this method the crystal would order only below about 10 K, if at all, unless other pairs of spins couple more strongly.", "Through its 6 O, Eu shares corners with 6 C. Through its 3 O, C shares corners with 3 Eu. That count leaves out K.", "The formation energy is relative to bcc K, distorted bcc Eu (antiferromagnetic in r²SCAN), graphite and O₂ molecules.", "The relaxed crystal is itself among the listed phases, one built by analogy with a form of K₂CaC₂O₆.", "The magnetic order is undecided, since the lowest states are too close to rank with confidence.", "The gap depends on the order: in r²SCAN and on the same k-points, another state, with opposed spins and no net moment, has a gap that is 0.09 eV wider.", "The band gap is direct, at Γ. Both edges of the gap belong to the majority spin. r²SCAN puts europium's filled 4f states too high, so the real gap may be much wider than r²SCAN's."]}, "run_times": {"relaxation_and_ground_state": ["r²SCAN single point, 6 runs (spin-polarised): from 13 s (11 atoms, 108 k-points) to 19 s (11 atoms, 245 k-points) on 4 vCPUs (Intel Xeon), summing to 98 s.", "r²SCAN single point, 3 runs (22 atoms, spin-polarised): from 7 s (121 k-points) to 10 s (64 k-points, light settings) on 16 vCPUs (Intel Xeon), summing to 25 s.", "r²SCAN relaxation (11 atoms, 128 k-points, spin-polarised, 6 steps): 14 s on 16 vCPUs (Intel Xeon).", "r²SCAN single point with band energies (11 atoms, 242 k-points, bands at 90 k-points, spin-polarised): 14 s on 16 vCPUs (Intel Xeon).", "r²SCAN single point with band energies (11 atoms, 242 k-points, bands at 3 k-points, spin-polarised): 18 s on 4 vCPUs (Intel Xeon).", "Together these used 22 vCPU-minutes."]}}